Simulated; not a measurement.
{"formula": "RbH2PO4", "space_group": "I-42d", "property": "relaxed structure and formation energy", "method": {"name": "r²SCAN", "program": "dft", "known_error": "On oxides and halides in our tests, it missed measured formation enthalpies by 0.07 eV per atom and volumes by 1% on average. Its competing phases and elements may have used any of our builds. Put on one zero, their energies agreed within 0.13 meV per atom in nine of ten, but about one magnetic run in fifty ended in another state."}, "notes": ["A learned potential took the relaxation's first steps, and DFT finished it. No distortion of lower symmetry was looked for, except any that an order of spins or orbitals brings, so the crystal may be unstable against one.", "The hull is built from a list of measured and predicted phases of these elements, in the same method. Most of those were relaxed by a learned potential and then loosely by DFT, which in a few left the potential's cell as it was.", "The formation energy leaves out zero-point energy, which matters with so much hydrogen.", "The formation energy is relative to bcc Rb, H₂ molecules, black P (measured enthalpies usually start from red P or else from white P, which lies higher) and O₂ molecules.", "A real form can lie above another if it is made at high pressure or temperature. DFT can also misrank two forms, as r²SCAN puts rutile above anatase, and hcp Co above bcc.", "The gap in r²SCAN is typically 20 to 30% too narrow, by our tests."], "values": {"formation_energy_eV_per_atom": -1.949, "energy_above_hull_meV_per_atom": 10, "cohesive_energy_eV_per_atom": 4.47, "band_gap_eV": 6.21, "gap_is_direct": false, "least_direct_gap_eV": 6.23, "density_g_per_cm3": 2.91, "volume_Å3_per_atom": 12.99, "magnetic_order": "none", "dimensions_of_bonding": 3, "is_polar": false, "nearest_neighbours_Å": {"H–O": 1.2, "P–O": 1.54, "Rb–O": 2.96}, "neighbours": {"Rb": "8 O (4 at 2.96 and 4 at 3.03 Å)", "H": "2 O at 1.20 Å (177° apart)", "P": "4 O at 1.54 Å", "O": "1 H at 1.20 Å, 1 P at 1.54 Å and 2 Rb at 2.96 and 3.03 Å"}, "lowest_mixture_of_other_formulas": [{"formula": "Rb3(H3PO4)2(HPO4)(H2PO4)", "space_group": "Cc", "share_of_atoms": 0.667, "formation_energy_eV_per_atom": -1.876, "structure_is_from": "the Materials Project"}, {"formula": "Rb3H3P2O8", "space_group": "C2/m", "share_of_atoms": 0.333, "formation_energy_eV_per_atom": -2.074, "structure_is_from": "OQMD"}], "energy_above_that_mixture_meV_per_atom": -7}, "measured": ["Measured: density 2.8 g/cm³ (tetragonal, single crystal, 298 K).", "Measured: density 2.805 g/cm³ (single crystal).", "Measured: formation enthalpy -1562.9 kJ/mol (298 K).", "Measured: formation enthalpy -1569.7 kJ/mol (298 K).", "Measured on RbPH2O4 (Fdd2): volume 13.04 Å³/atom (diffraction)."], "structure": {"cell": {"a": 7.565, "c": 7.265}, "sites": [["Rb", "4a", 0, 0, 0], ["H", "8d", 0.3639, 0.25, 0.125], ["P", "4b", 0, 0, 0.5], ["O", "16e", 0.0916, 0.6406, 0.8711]], "relaxed_in": "r²SCAN", "before_relaxation": {"source": "a calculated one from the Materials Project", "space_group": "I-42d", "cell": {"a": 7.63, "c": 7.481}, "sites": [["Rb", "4a", 0, 0, 0], ["H", "8d", 0.3651, 0.25, 0.125], ["P", "4b", 0, 0, 0.5], ["O", "16e", 0.0918, 0.6406, 0.8681]]}}, "notes_on_the_results": {"notes": ["The crystal lies 10 meV per atom above another structure of this formula, one from the Materials Project in space group Fdd2. That structure has a formation energy of −1.960 eV per atom and 13.3 Å³ per atom, and is listed with 16 atoms in its primitive cell. On its own mesh of k-points, that structure's gap is 6.0 eV in r²SCAN. The Materials Project or the COD lists a sample in that space group.", "The relaxed crystal is itself among the listed phases, one from the Materials Project, and the Materials Project or the COD lists a sample in its space group.", "No moments survive from a start with parallel spins.", "The band gap is indirect, from a point near k = (0.25, 0.25, 0) to Γ. At their nearest, the two edges' k-points lie 0.30 Å⁻¹ apart. The least direct gap lies at Γ. Here k is in the reciprocal axes of the conventional cell."]}, "run_times": {"relaxation_and_ground_state": ["The learned potential PET-MAD, first guess at the structure, which DFT may not use (16 atoms): 11 s on 4 vCPUs (AMD EPYC).", "r²SCAN single point, 2 runs (16 atoms): 10 s (45 k-points, spin-polarised) and 15 s (192 k-points) on 4 vCPUs (AMD EPYC).", "r²SCAN relaxation (16 atoms, 45 k-points, 5 steps): 10 s on 4 vCPUs (AMD EPYC).", "r²SCAN single point with band energies, 2 runs (16 atoms, 45 k-points): 11 s (bands at 10 k-points) and 15 s (bands at 36 k-points) on 4 vCPUs (AMD EPYC).", "Together these used 4.8 vCPU-minutes."]}}